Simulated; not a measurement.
{"material": "A monolayer of SnTe, of SnS's type, at +4% biaxial strain", "series": ["A monolayer of SnTe: the biaxial strain changes"], "method": "Plane-wave PAW DFT in VASP, with static nuclei and a dipole correction, for a free-standing layer. It's relaxed in r²SCAN+rVV10 at 500 eV and 10×10 k-points, and everything is relaxed again in each of r²SCAN, PBEsol and LDA. In LDA, in which some of its forms have small gaps, the energies of its path and forms are instead from single points on those structures, with 20×20 k-points. The strain is from each method's own relaxed lattice (positive is tensile), and is held. No larger cell was tried, so an antipolar or other form could lie lower. HSE06 gives single points on the r²SCAN+rVV10 structures, at 350 eV and 8×8 k-points. Levels are generalised Kohn–Sham ones, on the mesh and the lines of symmetry, or for HSE06 on its mesh and at the main method's edges and valleys. Spin–orbit coupling is left out unless it's named, and starts with spin were tried in r²SCAN+rVV10. The layer's type of structure is assumed, and it may never have been made in that form. The polar form is tested by shaking it and relaxing it again without symmetry, in one cell. A reversal is the same in every cell, on the polar form's lattice. Its path is a climbing-image elastic band without symmetry, by way of the lowest of several forms that lie midway between the polarities. Any other of those that lies under that band's top gets a band too, and the lowest top, to within 1%, is the barrier. It's tested for a lower way beside it, by its curvatures or, if it's a midway form, by a shake. HSE06's barrier is only the highest of its energies at the summits and wells of r²SCAN+rVV10's path, and not its own saddle's. Real layers switch by nuclei and moving walls, so the barrier gives no coercive field or Curie temperature. The FFT grids are set by hand, so that compared runs share them, and VASP warns wherever one is under its accurate size.", "definitions": "The layer has two puckered planes, in a rectangular cell of 4 atoms. Its polar shift is the metals' along x (armchair), against the chalcogens that they face across the layer. The polarisation is the dipole per area, from Berry phases on the straight way from no shift, and the effective charge is a metal's share of that dipole over the shift. The barrier is the top of the path over the polar form, with that form's lattice held.", "known_errors": ["Against measurements, r²SCAN+rVV10's mean absolute error, as a share of their mean, is 0.4% for lattice constants (16 values; 8% in changes between like cases, with 15 of 16 the right way; mark met); 21% for polar displacements in the types of NbOI₂ and CuInP₂S₆ (8 values, mostly too low; 33% in changes between like cases, with 5 of 5 the right way; mark missed); 5% for the metals' pairing in NbOI₂'s type (3 values, mostly too high; 16% in changes between like cases, with 3 of 3 the right way; mark met); and it's right on whether one cell is polar, antipolar or centred for 17 of 17 compounds (mark met). The marks are our own, and were set beforehand. Nearly all those measurements are of bulk crystals, and some at room temperature. They don't include the lattices of SnS, SnSe, GeS or GeSe, on which the methods differ far more.", "Polarisations and barriers weren't checked against measurements. In an early sample of these monolayers, r²SCAN+rVV10's barriers differ from the RPA's by 4.6% (4 cases, mostly above, and 8% at worst). A barrier depends steeply on the lattice. Repeats with other shakes and four times the search found no lower form, and moved the relaxed barriers by up to 0.2 meV a cell in SnS, GeSe and In₂Se₃, and 2.5 meV (0.9%) in CuInP₂S₆.", "In an early sample, Quantum ESPRESSO differs from VASP by 0.1% (2 cases, mostly below, and 0.8% at worst) in the polarisation, and 3.0% (2 cases, and 47% at worst) in the barrier. Each such percentage is the sum of the differences' sizes over the sum of the values'. A later case can differ by more than the sample's worst.", "Band edges and gaps weren't checked against measurements. These methods' gaps, HSE06's included, are usually under a free layer's quasiparticle gap."], "doubts": ["Some of these results are doubtful; see the notes after them."], "verdict": {"r²SCAN+rVV10": "The polar form is a local minimum.", "r²SCAN": "The polar form is a local minimum.", "PBEsol": "The polar form is a local minimum.", "LDA": "The polar form is a local minimum.", "methods_agree_on_whether_it_has_a_stable_polar_form": "yes"}, "form_relaxed_from_a_polar_start": {"r²SCAN+rVV10": {"lattice_A": [4.789, 4.681], "thickness_A": 2.9, "polar_shift_A": 0.402}, "r²SCAN": {"lattice_A": [4.877, 4.685], "thickness_A": 2.87, "polar_shift_A": 0.461}, "PBEsol": {"lattice_A": [4.652, 4.652], "thickness_A": 3.03, "polar_shift_A": 0.26}, "LDA": {"lattice_A": [4.613, 4.613], "thickness_A": 3.0, "polar_shift_A": 0.253}, "r²SCAN+rVV10_bonds_A": ["Sn: 1 Te at 2.89, 2 Te at 3.07, 2 Te at 3.65"], "tension_along_x_and_y_N_per_m": {"r²SCAN+rVV10": [1.1, 1.89], "r²SCAN": [0.91, 1.73], "PBEsol": [1.65, 2.14], "LDA": [1.82, 2.32]}, "polarisation_pC_per_m": {"r²SCAN+rVV10": 290.0, "r²SCAN": 310.0, "PBEsol": 215.0, "LDA": 219.0, "HSE06": 283.0}, "effective_charge_e": {"r²SCAN+rVV10": 5.0, "r²SCAN": 4.8, "PBEsol": 5.6, "LDA": 5.7, "HSE06": 4.9}, "gap_eV": {"r²SCAN+rVV10": 1.216, "r²SCAN": 1.295, "PBEsol": 0.869, "PBEsol with spin–orbit coupling": 0.8, "LDA": 0.828, "HSE06": 1.423}, "valence_and_conduction_edges_against_the_vacuum_above_eV": {"r²SCAN+rVV10": [-4.758, -3.541], "r²SCAN": [-4.811, -3.516], "PBEsol": [-4.518, -3.65], "PBEsol with spin–orbit coupling": [-4.475, -3.675], "LDA": [-4.646, -3.819], "HSE06": [-4.865, -3.441]}, "their_places": {"r²SCAN+rVV10": ["0.76 of the way from Γ to X", "0.80 of the way from Γ to X"], "PBEsol with spin–orbit coupling": ["0.76 of the way from Γ to X", "0.80 of the way from Γ to X"], "HSE06": ["0.76 of the way from Γ to X", "0.80 of the way from Γ to X"]}}, "other_forms'_energies_on_that_lattice_meV_per_cell": {"with no polar shift": {"r²SCAN+rVV10": 95.93, "r²SCAN": 148.63, "PBEsol": 19.47, "LDA": 18.18, "HSE06": 91.39}, "with the shift turned along y": {"r²SCAN+rVV10": 33.78, "r²SCAN": 70.7, "PBEsol": "relaxes to the polar form", "LDA": "relaxes to the polar form"}, "with the cell's two metals shifted opposite ways": {"r²SCAN+rVV10": 72.99, "r²SCAN": 86.44, "PBEsol": "relaxes to no shift", "LDA": "relaxes to no shift"}, "relaxed from a start with the two planes slid opposite ways, and the metals close together between the chalcogens": {"r²SCAN+rVV10": 159.26, "r²SCAN": 132.44, "PBEsol": 235.14, "LDA": 249.66}}, "reversal_with_the_lattice_held": {"barrier_meV_per_cell": {"r²SCAN+rVV10": 37.53, "r²SCAN": 72.31, "PBEsol": 3.89, "LDA": 3.69, "HSE06": 36.31}, "methods_agree_that_the_top_is_above_the_polar_form": "yes", "route": {"r²SCAN+rVV10": "By the form with the shift turned along y, with a top on each side of that.", "r²SCAN": "By the form with the shift turned along y, with a top on each side of that.", "PBEsol": "By the form with the shift turned along y, with a top on each side of that.", "LDA": "By the form with the shift turned along y, with a top on each side of that."}, "r²SCAN+rVV10_path": {"note": "The second half is the first one's image.", "distance_over_all_atoms_A": [0.0, 0.11, 0.24, 0.39, 0.47, 0.58], "energy_meV_per_cell": [0.0, 8.7, 27.7, 37.5, 36.3, 33.8], "polar_shift_A": [0.4, 0.35, 0.27, 0.16, 0.09, 0.0], "bonds_at_the_top_A": ["Sn: 1 Te at 2.88, 1 Te at 3.02, 1 Te at 3.29, 1 Te at 3.44, 1 Te at 3.68", "Sn: 1 Te at 2.88, 1 Te at 3.03, 1 Te at 3.25, 1 Te at 3.48, 1 Te at 3.67"], "largest_force_left_at_the_top_eV_per_A": 0.015}}, "r²SCAN+rVV10_structure_relaxed_from_a_polar_start": {"cell_A": [[4.7893, 0.0, 0.0], [0.0, 4.6805, 0.0], [0.0, 0.0, 18.0]], "fractional_positions": {"Sn": "0.0843 0.0000 0.5782; 0.5843 0.5000 0.4218", "Te": "0.5004 0.5000 0.5807; 0.0004 0.0000 0.4193"}}, "notes_on_the_results": {"doubts": ["In PBEsol and LDA the form with slid planes has little or no gap, so its energy depends more on the k-mesh."]}, "run_times": ["r²SCAN+rVV10 relaxation in VASP (4 atoms): 463 s on 32 vCPUs (AMD EPYC).", "r²SCAN+rVV10 relaxation in VASP, 8 runs (4 atoms): 272 to 775 s each on 16 vCPUs (AMD EPYC).", "r²SCAN+rVV10 single point and bands in VASP (4 atoms): 117 s on 32 vCPUs (AMD EPYC).", "r²SCAN+rVV10 elastic band in VASP (4 atoms): 1,092 s on 32 vCPUs (AMD EPYC).", "r²SCAN+rVV10 Berry phases in VASP (4 atoms): 396 s on 32 vCPUs (AMD EPYC).", "r²SCAN relaxation in VASP, 8 runs (4 atoms): 406 to 870 s each on 16 vCPUs (AMD EPYC, Intel Xeon).", "r²SCAN single point and bands in VASP (4 atoms): 118 s on 32 vCPUs (Intel Xeon).", "r²SCAN elastic band in VASP (4 atoms): 1,273 s on 32 vCPUs (Intel Xeon).", "r²SCAN Berry phases in VASP (4 atoms): 339 s on 32 vCPUs (AMD EPYC).", "PBEsol relaxation in VASP, 6 runs (4 atoms): 138 to 663 s each on 8 vCPUs (AMD EPYC, Intel Xeon).", "PBEsol single point and bands in VASP (4 atoms): 128 s on 16 vCPUs (AMD EPYC).", "PBEsol single point and bands with spin–orbit coupling in VASP (4 atoms): 329 s on 32 vCPUs (AMD EPYC).", "PBEsol relaxation in VASP, 2 runs (4 atoms): 331 to 401 s each on 16 vCPUs (AMD EPYC).", "PBEsol elastic band in VASP (4 atoms): 851 s on 32 vCPUs (AMD EPYC).", "PBEsol Berry phases in VASP (4 atoms): 333 s on 16 vCPUs (AMD EPYC).", "LDA relaxation in VASP, 6 runs (4 atoms): 117 to 437 s each on 8 vCPUs (AMD EPYC, Intel Xeon).", "LDA single point and bands in VASP (4 atoms): 89 s on 16 vCPUs (AMD EPYC).", "LDA relaxation in VASP, 2 runs (4 atoms): 233 to 308 s each on 16 vCPUs (AMD EPYC).", "LDA elastic band in VASP (4 atoms): 542 s on 32 vCPUs (Intel Xeon).", "LDA Berry phases in VASP (4 atoms): 230 s on 16 vCPUs (AMD EPYC).", "LDA single points in VASP, 5 runs (4 atoms): 120 to 224 s each on 16 vCPUs (AMD EPYC).", "LDA single points in VASP, 5 runs (4 atoms): 77 to 102 s each on 32 vCPUs (AMD EPYC, Intel Xeon).", "HSE06 single point in VASP, 4 runs (4 atoms): 665 to 1,154 s each on 32 vCPUs (AMD EPYC, Intel Xeon).", "r²SCAN+rVV10 single points with spin in VASP, 2 runs (4 atoms): 421 to 679 s each on 16 vCPUs (AMD EPYC).", "HSE06 Berry phases in VASP (4 atoms): 2,519 s on 16 vCPUs (AMD EPYC)."]}